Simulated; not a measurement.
{"formula": "WPd6Cu", "space_group": "P4/mmm", "property": "relaxed structure and formation energy", "method": {"name": "r²SCAN", "program": "dft", "known_error": "On alloys and other crystals with few anions or none in our tests, it missed measured formation enthalpies by 0.05 eV per atom and volumes by 1.5% on average. Its competing phases and elements may have used any of our builds. Put on one zero, their energies agreed within 0.13 meV per atom in nine of ten, but about one magnetic run in fifty ended in another state."}, "notes": ["A learned potential took the relaxation's first steps, and DFT finished it. No distortion of lower symmetry was looked for, except any that an order of spins or orbitals brings, so the crystal may be unstable against one.", "The values with spin–orbit coupling rest on a further run, with no atom moved. All the others leave it out.", "The hull is built from a list of measured and predicted phases of these elements, in the same method. Most of those were relaxed by a learned potential and then loosely by DFT, which in a few left the potential's cell as it was.", "In our tests the cohesive energies of 22 transition metals missed by 0.4 eV per atom on average, and a compound carries its elements' errors in proportion.", "The states at the Fermi level are averaged over about 0.1 eV.", "A label such as Pd1 counts that element's sites, in the structure's order.", "The formation energy is relative to bcc W, fcc Pd (ferromagnetic in r²SCAN, unlike the real metal; the moments lower that metal by about 10 meV per Pd atom) and fcc Cu."], "structure": {"cell": {"a": 3.891, "c": 7.674}, "sites": [["W", "1a", 0, 0, 0], ["Pd", "1c", 0.5, 0.5, 0], ["Pd", "1d", 0.5, 0.5, 0.5], ["Pd", "4i", 0, 0.5, 0.2453], ["Cu", "1b", 0, 0, 0.5]], "relaxed_in": "r²SCAN", "before_relaxation": {"source": "a calculated one from the Alexandria database", "space_group": "P4/mmm", "cell": {"a": 3.937, "c": 7.742}, "sites": [["W", "1a", 0, 0, 0], ["Pd", "1c", 0.5, 0.5, 0], ["Pd", "1d", 0.5, 0.5, 0.5], ["Pd", "4i", 0, 0.5, 0.245], ["Cu", "1b", 0, 0, 0.5]]}}, "values": {"formation_energy_eV_per_atom": -0.088, "energy_above_hull_meV_per_atom": 18, "cohesive_energy_eV_per_atom": 4.65, "band_gap_eV": 0.0, "states_at_fermi_level_per_eV_per_atom": 0.45, "unenhanced_sommerfeld_coefficient_mJ_per_K2_per_mol_of_atoms": 1.06, "density_g_per_cm3": 12.66, "volume_Å3_per_atom": 14.52, "magnetic_order": "none", "formation_energy_with_spin_orbit_eV_per_atom": -0.084, "band_gap_with_spin_orbit_eV": 0.0, "states_at_fermi_level_with_spin_orbit_per_eV_per_atom": 0.44, "dimensions_of_bonding": 3, "is_polar": false, "nearest_neighbours_Å": {"Pd–Pd": 2.71, "W–Pd": 2.71, "Pd–Cu": 2.75}, "neighbours": {"W": "12 Pd (8 at 2.71 and 4 at 2.75 Å) [cuboctahedron]", "Pd1": "8 Pd at 2.71 Å and 4 W at 2.75 Å [cuboctahedron]", "Pd2": "4 Cu at 2.75 Å and 8 Pd at 2.76 Å [cuboctahedron]", "Pd3": "2 W at 2.71 Å, 8 Pd (2 at 2.71, 4 at 2.75 and 2 at 2.76 Å) and 2 Cu at 2.76 Å [cuboctahedron]", "Cu": "12 Pd (4 at 2.75 and 8 at 2.76 Å) [cuboctahedron]"}, "shortest_distances_of_other_pairs_Å": {"W–Cu": 3.84, "W–W": 3.89, "Cu–Cu": 3.89}, "lowest_mixture_of_other_formulas": [{"formula": "WPd8", "space_group": "I4/mmm", "share_of_atoms": 0.703, "formation_energy_eV_per_atom": -0.107, "structure_is_from": "Alexandria"}, {"formula": "PdCu", "space_group": "Pm-3m", "share_of_atoms": 0.25, "formation_energy_eV_per_atom": -0.124, "structure_is_from": "the Materials Project"}, {"formula": "W", "share_of_atoms": 0.047}], "energy_above_that_mixture_meV_per_atom": 18}, "notes_on_the_results": {"notes": ["Another structure of this formula, one built by analogy with a form of TiPd₆Cu, in space group P4/mmm too but with its atoms arranged differently, lies 17 meV per atom below the crystal. That structure has a formation energy of −0.105 eV per atom and 14.5 Å³ per atom, and is listed with 8 atoms in its primitive cell. On its own mesh of k-points, that structure's gap is zero in r²SCAN.", "The relaxed crystal is itself among the listed phases, one from Alexandria.", "No lower state came from starting with parallel or opposed spins."]}, "run_times": {"relaxation_and_ground_state": ["The learned potential PET-MAD, first guess at the structure, which DFT may not use (8 atoms): 8 s on 4 vCPUs (AMD EPYC).", "r²SCAN single point, 12 runs: from 7 s (8 atoms, 294 k-points, light settings) to 34 s (16 atoms, 196 k-points, spin-polarised, light settings) on 4 vCPUs (AMD EPYC), summing to 2.9 min.", "r²SCAN single point (16 atoms, 192 k-points, spin-polarised, light settings): 15 s on 16 vCPUs (AMD EPYC).", "r²SCAN relaxation (8 atoms, 384 k-points, 5 steps): 15 s on 4 vCPUs (AMD EPYC).", "r²SCAN single point with band energies (8 atoms, 384 k-points, bands at 175 k-points): 15 s on 4 vCPUs (AMD EPYC).", "r²SCAN single point with density of states (8 atoms, 216 k-points, 1,728-point k-mesh for the density of states): 19 s on 4 vCPUs (AMD EPYC).", "r²SCAN+SOC single point with density of states (8 atoms, 216 k-points, 1,728-point k-mesh for the density of states): 17 s on 16 vCPUs (AMD EPYC).", "Together these used 24 vCPU-minutes."]}}